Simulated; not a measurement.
{"formula": "HfTiAgAu", "space_group": "P4mm", "property": "magnetic moments under pressure", "method": {"name": "r²SCAN, from cells of slightly less and more volume with the shape and atoms relaxed, at 0 K", "program": "dft", "known_error": "In our tests of r²SCAN on three strongly magnetic metals, the net moment's fall with pressure was within 12% of the measured one in two of them, but three times too small in YFe₂, and in 29 crystals whose d ln m/d ln V was 1 or more, another meta-GGA found no magnetic order in half, and typically differed by a factor of two in the rest."}, "notes": ["The values leave out spin–orbit coupling."], "caution": "The crystal's structure or ground state is in some doubt; see the notes after the results.", "structure": {"cell": {"a": 3.407, "c": 6.258}, "sites": [["Hf", "1a", 0, 0, 0], ["Ti", "1b", 0.5, 0.5, 0.2806], ["Ag", "1a", 0, 0, 0.5065], ["Au", "1b", 0.5, 0.5, 0.7585]], "relaxed_in": "r²SCAN", "starting_structure": "a calculated one from the Alexandria database"}, "values": {"log_moment_slope_with_log_volume": 4.8, "hydrostatic_bulk_modulus_GPa": 132}, "ground_state": {"method": "r²SCAN", "program": "dft", "energy_above_hull_meV_per_atom": 39, "magnetic_order": "antiferromagnetic"}, "notes_on_the_results": {"notes": ["With 2% less and more volume (steps of 0.02 in ln V), and the shape and atoms relaxed, in the same magnetic order, the pressure changes by +2.77 and −2.52 GPa, which is a bulk modulus of 132 GPa. Each 1% of volume changes a by 0.35% and c by 0.31%.", "The integral of the spin density's size, which is 0.29 μB per atom, changes by −9.97% when squeezed and by +9.22% when stretched, so d ln m/d ln V is 4.80.", "The remaining notes are on the crystal's structure and ground state.", "Only some starts reach its moments, and DFT often gives such a metal moments that the real one lacks, so this one's may not be real."]}, "run_times": {"this_property": ["r²SCAN relaxation in a fixed cell, 5 runs (8 atoms, 600 k-points, spin-polarised): from 29 s (1 step) to 75 s (4 steps) on 16 vCPUs (Intel Xeon), summing to 4.2 min."]}}